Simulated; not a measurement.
{"material": "amorphous SiO₂/largely crystalline HfO₂ with an oxide layer of 50% Nb and 50% Sc", "family": "dipole layers between amorphous silica and largely crystalline hafnia", "design": {"dopant": "Sc", "codopant": "Nb", "share": 50}, "added_cations_1e14_per_cm2": {"Nb": 3.63, "Sc": 3.63}, "method": "Learned potentials made this structure. NEP89 quenched the two films, and PET-MAD relaxed them, and then, with every mass set to 25 u, melted the middle of the stack at 5000 K, held it at 3200 K for 4.5 ps, cooled it to 1400 K in 9 ps and then to 100 K, and relaxed it. r²SCAN at 500 eV (PAW, Γ point, dipole correction) then relaxed it for up to 12 steps, towards 0.12 eV/Å. Atoms tagged 0 stayed where the potentials put them, and those tagged 2 moved as one body. The undoped stacks' and crystalline oxides' values were calculated beforehand in the DFT code, with the same PAW files. A threshold shift is the vacuum step of a blank, which is the same stack with a layer of HfO₂, less this stack's.", "check_against_measurements": "This method missed its check: for six elements, differences between mean shifts were 0.32 V off, where 0.25 was allowed and predicting no change gives 0.44. That supports a large change's direction, and not its size. The other quantities are unchecked. No measured shift was compared for Nb. Measured with Sc alone, in other stacks: −0.05 V for a whole film of its oxide, with fixed charge taken out (Adachi et al., ECS Transactions 11(4), 157, 2007).", "limits": "There is no silicon channel, gate metal or fixed charge, and the layer was put at the interface by hand. The potentials have no explicit long-range electrostatics. PET-MAD's energies favour large dipoles more than r²SCAN's do, so it probably exaggerates differences between layers. The slab's free faces can set its gap. The melt's height is fixed by an assumed volume for each oxide, which the added thickness mostly repeats.", "note": "This is one small glass. Its step scatters from glass to glass by 0.6 to 1.2 V, depending on the layer, so only the mean of many is a prediction. A state's shares are as the DFT code divides it among the atoms, and another division would give other shares.", "zero_of_the_shifts": "The blank only adds HfO₂ to HfO₂, which should shift nothing, yet its vacuum step lies 0.26 ± 0.05 V from that of the stack with no layer, for an unknown cause. So the zero of these shifts is unsure by about that much, and those from the blank were mostly more negative than the measured ones. This layer's mean shift is negative from the blank and positive from the stack with no layer, so the calculation doesn't show which way it moves a threshold.", "threshold_shift_of_all_cells_V": {"mean": -0.1, "standard_error": 0.065, "cells": 128, "mean_from_the_stack_with_no_layer": 0.164}, "r2SCAN": {"vacuum_step_hafnia_less_silica_eV": -1.673, "slab_gap_eV": 3.074, "highest_filled_state_shares": {"Si": 0.03, "O": 0.94, "Hf": 0.01, "Nb": 0.0, "Sc": 0.02}, "lowest_empty_state_shares": {"Si": 0.02, "O": 0.34, "Hf": 0.03, "Nb": 0.61, "Sc": 0.0}, "threshold_shift_V": 0.072, "largest_force_left_eV_per_angstrom": 0.113, "dopants": {"Nb": {"effective_coordination_number": 4.36, "oxygen_bond_angstrom": 1.908, "share_of_its_oxygens_on_Si": 0.28, "share_of_its_oxygens_on_Hf": 0.61}, "Sc": {"effective_coordination_number": 4.89, "oxygen_bond_angstrom": 2.081, "share_of_its_oxygens_on_Si": 0.26, "share_of_its_oxygens_on_Hf": 0.74}}, "Si_O_Si_bridges": 41, "oxygens_on_one_Si": 14, "O_O_bonds": 0}, "structure_from_the_learned_potentials": {"cell_angstrom": [10.5, 10.5, 29.0], "elements": "Si Si Si Si O Si O O O O O O O O Si O Si O O O O Si Si O Si O Si Si O Si O Si O O Si O O Si Si O Si O O O Si O Si O O O O O O O O Si O O O Si O O O O O O Si O O O Si O O O O Hf Hf Hf O O Hf O Hf O Hf O O Hf O O Hf Hf O O Hf Hf O O Hf Hf O O O O Hf O O Hf O Hf O O Hf O O O O O O O Hf O O O O Hf Hf O O O O O Hf Hf O O O O O O O O Hf Hf O Nb O O O Nb Sc O O Sc O O Sc Nb O O O Nb O O Sc O O O", "tags": "101101010100101010011001100100000010100100011100110111110010110101011110122222222111122111122121111111221112212121212212111211212211122212122222111111111111111111111111", "positions_angstrom": [[5.37, 1.351, 10.914], [0.029, 0.477, 6.208], [2.785, 0.889, 12.478], [1.916, 0.437, 9.814], [0.359, 4.674, 5.568], [8.188, 2.624, 11.408], [9.82, 3.483, 7.59], [9.211, 1.374, 11.586], [0.684, 6.24, 7.778], [7.317, 9.833, 12.131], [0.181, 1.954, 5.556], [3.672, 9.9, 7.86], [10.075, 7.627, 9.933], [10.15, 7.222, 5.579], [4.346, 3.975, 9.485], [7.643, 7.976, 5.657], [10.317, 6.2, 9.164], [6.54, 6.491, 7.455], [8.519, 3.264, 5.288], [5.436, 0.107, 9.841], [9.298, 6.782, 12.378], [5.299, 6.483, 8.467], [2.772, 0.63, 7.258], [4.438, 6.129, 16.446], [8.642, 10.367, 11.37], [7.267, 3.893, 7.51], [9.726, 9.904, 8.728], [2.108, 5.314, 11.163], [4.418, 3.445, 7.959], [9.18, 8.419, 6.084], [9.658, 9.838, 5.408], [4.358, 3.107, 6.388], [4.987, 6.878, 5.376], [2.139, 1.494, 8.486], [8.783, 3.78, 14.272], [1.559, 10.446, 6.416], [1.436, 2.478, 16.471], [0.732, 6.16, 6.148], [6.57, 6.749, 5.867], [5.07, 8.006, 9.147], [3.713, 6.039, 6.039], [9.44, 8.628, 7.703], [3.912, 6.239, 7.643], [4.876, 2.698, 10.246], [4.389, 9.482, 9.27], [1.498, 4.836, 12.805], [8.556, 4.02, 8.465], [9.779, 0.637, 7.652], [4.369, 1.004, 12.13], [0.726, 5.42, 15.859], [2.232, 6.563, 5.646], [7.875, 3.309, 15.486], [5.334, 5.291, 9.56], [3.075, 6.529, 11.488], [8.377, 3.309, 9.932], [10.102, 7.885, 11.535], [7.074, 5.351, 5.217], [8.817, 5.601, 8.788], [8.319, 3.587, 12.709], [9.993, 3.36, 5.979], [0.697, 5.423, 10.316], [1.892, 1.314, 11.16], [3.708, 4.437, 5.691], [0.638, 10.02, 9.496], [3.584, 1.677, 6.3], [2.451, 2.166, 13.502], [7.146, 3.866, 5.885], [2.932, 4.258, 10.238], [3.048, 9.748, 10.199], [8.505, 10.1, 9.761], [1.917, 0.89, 16.519], [5.812, 2.971, 5.655], [0.841, 2.555, 19.471], [0.728, 6.526, 23.73], [7.732, 6.526, 23.723], [4.231, 10.407, 22.253], [5.98, 2.572, 23.353], [7.731, 10.409, 22.254], [5.981, 4.042, 21.961], [9.483, 6.571, 21.768], [9.48, 2.571, 23.36], [4.202, 0.223, 20.175], [6.046, 7.42, 16.235], [9.86, 7.696, 17.891], [7.495, 9.236, 18.591], [5.982, 6.57, 21.768], [9.482, 4.042, 21.969], [0.556, 3.764, 17.943], [2.416, 4.908, 17.988], [7.823, 8.698, 16.637], [5.243, 0.617, 16.168], [7.731, 5.157, 22.25], [7.727, 3.719, 23.781], [0.72, 5.223, 20.038], [0.731, 5.159, 22.256], [9.244, 6.379, 16.409], [7.719, 0.108, 20.113], [1.018, 7.678, 12.309], [0.239, 6.454, 13.746], [2.508, 1.322, 19.738], [2.234, 7.484, 17.717], [7.393, 5.907, 16.649], [2.478, 1.322, 21.771], [2.48, 9.295, 21.969], [9.349, 1.416, 19.459], [0.674, 0.079, 20.105], [7.539, 2.49, 19.345], [0.729, 10.409, 22.256], [5.983, 1.319, 21.77], [6.184, 6.317, 19.64], [2.477, 6.573, 21.772], [8.737, 0.01, 14.682], [4.231, 5.158, 22.252], [4.197, 5.803, 20.076], [4.232, 6.524, 23.726], [0.84, 7.78, 19.952], [9.48, 9.294, 21.964], [4.232, 3.717, 23.779], [6.039, 0.103, 18.063], [5.982, 9.291, 21.964], [5.796, 1.501, 19.512], [7.879, 5.32, 20.176], [7.886, 7.772, 19.854], [0.73, 1.277, 23.731], [0.768, 10.334, 16.053], [9.539, 6.553, 19.666], [2.481, 2.571, 23.356], [9.349, 10.29, 18.056], [7.729, 8.968, 23.781], [0.728, 8.969, 23.782], [6.11, 0.607, 14.447], [9.442, 2.562, 17.769], [2.309, 6.382, 19.566], [2.48, 7.822, 23.357], [4.231, 8.966, 23.78], [0.731, 3.719, 23.783], [3.344, 0.91, 15.808], [7.731, 1.276, 23.73], [5.913, 7.806, 18.282], [4.23, 1.275, 23.725], [2.481, 4.044, 21.967], [9.48, 1.322, 21.774], [5.981, 7.82, 23.353], [9.48, 7.82, 23.354], [9.11, 5.383, 14.51], [9.471, 9.586, 15.912], [4.001, 2.623, 19.202], [5.985, 4.726, 18.425], [5.114, 9.124, 15.744], [2.567, 6.286, 16.232], [4.388, 3.996, 17.654], [10.318, 3.139, 14.351], [9.534, 5.137, 18.013], [7.55, 3.604, 17.455], [6.913, 7.765, 14.407], [4.857, 8.694, 12.795], [2.955, 8.124, 12.76], [1.661, 3.536, 14.392], [2.284, 7.137, 14.586], [5.669, 2.479, 17.142], [2.173, 0.287, 18.026], [6.28, 9.352, 13.659], [2.401, 10.007, 13.116], [3.005, 4.371, 15.392], [0.754, 9.165, 18.571], [10.024, 7.883, 15.109], [6.79, 1.821, 11.475], [9.811, 9.41, 11.898]]}, "structure_after_r2SCAN": {"cell_angstrom": [10.5, 10.5, 29.0], "elements": "Si Si Si Si O Si O O O O O O O O Si O Si O O O O Si Si O Si O Si Si O Si O Si O O Si O O Si Si O Si O O O Si O Si O O O O O O O O Si O O O Si O O O O O O Si O O O Si O O O O Hf Hf Hf O O Hf O Hf O Hf O O Hf O O Hf Hf O O Hf Hf O O Hf Hf O O O O Hf O O Hf O Hf O O Hf O O O O O O O Hf O O O O Hf Hf O O O O O Hf Hf O O O O O O O O Hf Hf O Nb O O O Nb Sc O O Sc O O Sc Nb O O O Nb O O Sc O O O", "tags": "101101010100101010011001100100000010100100011100110111110010110101011110122222222111122111122121111111221112212121212212111211212211122212122222111111111111111111111111", "positions_angstrom": [[5.461, 1.328, 10.842], [0.029, 0.477, 6.208], [2.842, 0.779, 12.395], [1.922, 0.396, 9.781], [0.359, 4.674, 5.568], [8.246, 2.526, 11.351], [9.82, 3.483, 7.59], [9.329, 1.336, 11.589], [0.684, 6.24, 7.778], [7.513, 9.596, 12.098], [0.181, 1.954, 5.556], [3.672, 9.9, 7.86], [10.131, 7.579, 9.912], [10.15, 7.222, 5.579], [4.441, 3.944, 9.482], [7.643, 7.976, 5.657], [10.334, 6.153, 9.152], [6.54, 6.491, 7.455], [8.519, 3.264, 5.288], [5.452, 0.107, 9.757], [9.37, 6.761, 12.346], [5.299, 6.483, 8.467], [2.772, 0.63, 7.258], [4.595, 5.818, 16.183], [8.759, 10.325, 11.381], [7.267, 3.893, 7.51], [9.726, 9.904, 8.728], [2.15, 5.16, 11.05], [4.418, 3.445, 7.959], [9.18, 8.419, 6.084], [9.658, 9.838, 5.408], [4.358, 3.107, 6.388], [4.987, 6.878, 5.376], [2.139, 1.494, 8.486], [8.847, 3.651, 14.16], [1.559, 10.446, 6.416], [1.569, 2.258, 16.34], [0.732, 6.16, 6.148], [6.57, 6.749, 5.867], [5.085, 8.001, 9.136], [3.713, 6.039, 6.039], [9.44, 8.628, 7.703], [3.912, 6.239, 7.643], [5.193, 2.765, 10.221], [4.403, 9.466, 9.249], [1.592, 4.678, 12.657], [8.556, 4.02, 8.465], [9.779, 0.637, 7.652], [4.39, 1.041, 12.002], [0.992, 5.179, 15.408], [2.232, 6.563, 5.646], [7.919, 3.131, 15.333], [5.353, 5.302, 9.562], [3.111, 6.397, 11.289], [8.394, 3.243, 9.896], [10.181, 7.857, 11.499], [7.074, 5.351, 5.217], [8.817, 5.601, 8.788], [8.322, 3.529, 12.619], [9.993, 3.36, 5.979], [0.724, 5.302, 10.239], [1.874, 1.229, 11.145], [3.708, 4.437, 5.691], [0.667, 9.966, 9.438], [3.584, 1.677, 6.3], [2.474, 1.99, 13.467], [7.146, 3.866, 5.885], [2.996, 4.057, 10.212], [3.066, 9.707, 10.189], [8.538, 10.099, 9.778], [2.027, 0.668, 16.211], [5.812, 2.971, 5.655], [0.941, 2.075, 19.282], [0.865, 6.015, 23.408], [7.869, 6.015, 23.401], [4.368, 9.896, 21.93], [6.117, 2.061, 23.031], [7.868, 9.898, 21.932], [6.118, 3.531, 21.638], [9.62, 6.06, 21.445], [9.617, 2.06, 23.037], [4.322, -0.254, 19.819], [6.16, 7.066, 15.94], [9.747, 7.596, 17.87], [7.76, 8.735, 18.278], [6.119, 6.059, 21.445], [9.618, 3.532, 21.647], [0.712, 3.457, 17.889], [2.55, 4.575, 17.724], [8.042, 8.222, 16.24], [5.401, 0.272, 15.89], [7.868, 4.646, 21.928], [7.864, 3.208, 23.458], [0.862, 4.739, 19.742], [0.868, 4.648, 21.933], [9.26, 6.292, 16.211], [7.968, -0.412, 19.79], [1.117, 7.584, 12.205], [0.38, 6.31, 13.594], [2.61, 0.833, 19.417], [2.327, 7.16, 17.476], [7.507, 5.61, 16.621], [2.614, 0.812, 21.448], [2.617, 8.784, 21.647], [9.44, 1.039, 19.193], [0.822, -0.424, 19.811], [7.602, 2.014, 19.142], [0.866, 9.898, 21.934], [6.12, 0.808, 21.448], [6.304, 5.899, 19.296], [2.614, 6.063, 21.45], [8.696, -0.145, 14.524], [4.368, 4.647, 21.929], [4.332, 5.424, 19.785], [4.369, 6.013, 23.403], [0.968, 7.308, 19.709], [9.617, 8.783, 21.642], [4.368, 3.206, 23.456], [6.307, -0.346, 17.708], [6.118, 8.781, 21.641], [5.87, 1.033, 19.107], [8.015, 4.829, 19.775], [7.94, 7.308, 19.659], [0.867, 0.766, 23.408], [0.867, 10.316, 15.477], [9.643, 6.176, 19.414], [2.618, 2.06, 23.034], [9.486, 10.112, 17.607], [7.866, 8.457, 23.458], [0.864, 8.458, 23.459], [6.151, 0.319, 14.141], [9.509, 2.434, 17.676], [2.459, 5.965, 19.283], [2.616, 7.311, 23.035], [4.368, 8.455, 23.457], [0.868, 3.208, 23.461], [3.516, 0.715, 15.636], [7.868, 0.766, 23.407], [6.07, 7.471, 18.004], [4.367, 0.764, 23.402], [2.618, 3.533, 21.644], [9.617, 0.812, 21.451], [6.118, 7.309, 23.031], [9.617, 7.31, 23.031], [9.198, 5.251, 14.416], [9.636, 9.486, 15.642], [4.028, 2.142, 18.807], [5.955, 4.289, 18.126], [5.258, 8.792, 15.43], [2.743, 6.016, 15.941], [4.404, 3.534, 17.257], [10.363, 2.987, 14.217], [9.925, 5.048, 17.653], [7.604, 3.295, 17.305], [6.864, 7.3, 14.073], [4.977, 8.567, 12.369], [3.073, 8.012, 12.51], [1.708, 3.412, 14.285], [2.573, 6.965, 14.357], [5.837, 2.039, 16.959], [2.158, -0.112, 17.654], [6.331, 9.008, 13.441], [2.566, 9.869, 13.027], [3.213, 4.053, 15.252], [0.916, 8.709, 18.333], [10.307, 7.707, 15.01], [6.93, 1.58, 11.43], [9.988, 9.401, 11.849]]}, "run_times": ["melt and quench of 2 cells with the learned potential PET-MAD, 64 runs (168 atoms): 2,104 to 5,550 s each on 4 vCPUs (AMD EPYC, Intel Xeon).", "r²SCAN relaxation, 128 runs (168 atoms): 101 to 1,248 s each on 16 vCPUs (AMD EPYC, Intel Xeon).", "HSE06 single point, 4 runs (168 atoms): 422 to 907 s each on 16 vCPUs (AMD EPYC, Intel Xeon)."]}